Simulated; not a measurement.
{"formula": "Sn2P2S6", "space_group": "R-3", "property": "one free layer's structure and bands, and the energy to peel it off the crystal", "method": {"name": "r²SCAN+rVV10, with HSE06 for the gap that is marked so", "program": "dft", "known_error": "In our tests its exfoliation energies lay within the wide scatter of measurements for three crystals and 35% under the one measurement for a fourth, the gaps of 11 monolayers were on average a fifth narrower than tunnelling spectra give on a substrate (which itself narrows them), and the ionisation energies of three dichalcogenides were within 0.15 eV of the usual values on a substrate, so that with the narrow gaps their affinities came out 0.4 to 0.6 eV too large, while wide-gap BN's ionisation energy was 1.5 eV too small. Those tests were all without HSE06."}, "notes": ["Here k is in the reciprocal vectors of the layer's cell.", "The layer's other figures leave out spin–orbit coupling.", "The shortest contact between the crystal's layers is S–S.", "The layer was relaxed with about 14 Å of vacuum between its images, keeping its symmetry, and wasn't tested for distortions or unstable vibrations. Its cell is converged to about 0.3% by its stress, with any steps made between relaxations in fixed cells.", "The space group and the ground state are the bulk crystal's, as are the sizes of the errors in the later notes, though their warnings about the method hold for the layer too.", "The remaining notes are on the crystal's structure and ground state.", "The gap in r²SCAN+rVV10 is typically 20 to 30% too narrow, by our tests."], "caution": "Some of these results are doubtful; see the notes after them.", "structure": {"free_layer": {"layer_group_in_its_standard_setting": "p-3", "cell": {"a": 6.586, "b": 6.586, "gamma": 120.0}, "columns": ["element", "x", "y", "height_Å"], "atoms": [["Sn", 0.3333, 0.6667, -0.388], ["Sn", 0.6667, 0.3333, 0.388], ["P", 0.0, 0.0, -1.107], ["P", 0.0, 0.0, 1.107], ["S", 0.3283, 0.2497, -1.667], ["S", 0.7503, 0.0786, -1.667], ["S", 0.9214, 0.6717, -1.667], ["S", 0.0786, 0.3283, 1.667], ["S", 0.2497, 0.9214, 1.667], ["S", 0.6717, 0.7503, 1.667]], "relaxed_in": "r²SCAN+rVV10"}, "bulk_crystal": {"cell": {"a": 6.586, "c": 19.21}, "sites": [["Sn", "6c", 0, 0, 0.1885], ["P", "6c", 0, 0, 0.4425], ["S", "18f", 0.0746, 0.3271, 0.5866]], "relaxed_in": "r²SCAN+rVV10", "starting_structure": "a calculated one from the Materials Project"}}, "values": {"exfoliation_energy_meV_per_Å2": 14.2, "exfoliation_energy_meV_per_atom": 54, "layer_band_gap_eV": 1.88, "layer_gap_is_direct": false, "layer_least_direct_gap_eV": 2.14, "layer_valence_top_at": "a point near k = (0.09, 0.24)", "layer_conduction_bottom_at": "K", "layer_band_gap_hse06_eV": 2.32, "layer_band_gap_with_spin_orbit_eV": 1.86, "layer_ionisation_energy_eV": 5.97, "layer_electron_affinity_eV": 4.08, "layer_magnetic_order": "none", "layer_thickness_between_outermost_nuclei_Å": 3.33, "layer_strain_when_freed_percent": 0.0, "layer_spacing_in_the_crystal_Å": 6.4, "shortest_contact_between_layers_Å": 3.68}, "ground_state": {"method": "r²SCAN+rVV10", "program": "dft", "energy_above_hull_meV_per_atom": 65, "magnetic_order": "none"}, "notes_on_the_results": {"notes": ["Where the edges lie is less sure than the gap, since other valleys may come close.", "In HSE06, by the DFT code, at the same positions and without spin–orbit coupling, the layer's gap is 2.32 eV, indirect by 0.32 eV. The crystal's gap in HSE06 is 2.09 eV.", "In the DFT code's r²SCAN+rVV10, the layer's gap is 1.86 eV with spin–orbit coupling and 1.88 eV without.", "The remaining notes are on the crystal's structure and ground state.", "The crystal lies 65 meV per atom above another structure of this formula, a measured one (COD 7222638) in space group Pc."]}, "run_times": {"this_property": ["r²SCAN+rVV10 single point, 11 runs (10 atoms): from 9 s (9 k-points, cell with vacuum) to 17 s (80 k-points) on 4 vCPUs (AMD EPYC), summing to 2.4 min.", "r²SCAN+rVV10 relaxation in a fixed cell (10 atoms, 16 k-points, cell with vacuum, 5 steps): 7 s on 16 vCPUs (AMD EPYC).", "r²SCAN+rVV10 relaxation in a fixed cell (10 atoms, 16 k-points, cell with vacuum, 6 steps): 17 s on 4 vCPUs (AMD EPYC).", "r²SCAN+rVV10 single point with band energies, 8 runs (10 atoms, 16 k-points, cell with vacuum): from 6 s (bands at 30 k-points) to 10 s (bands at 50 k-points) on 16 vCPUs (AMD EPYC), summing to 63 s.", "HSE06 single point with band energies (10 atoms, 32 k-points, bands at 4 k-points, cell with vacuum): 29 s on 32 vCPUs (AMD EPYC).", "HSE06 single point with band energies (10 atoms, 50 k-points, bands at 3 k-points): 11 s on 16 vCPUs (AMD EPYC).", "r²SCAN+rVV10+SOC single point with band energies (10 atoms, 9 k-points, bands at 11 k-points, cell with vacuum): 18 s on 16 vCPUs (AMD EPYC).", "Together these used 52 vCPU-minutes."]}}